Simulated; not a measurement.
{"formula": "NaNi2RuO6", "space_group": "R3", "property": "refractive index and optical absorption", "method": {"name": "r²SCAN+U by independent particles, moved to HSE06's gap, without excitons, local fields, phonons or spin–orbit coupling", "program": "dft", "known_error": "We have no test on magnets, and in our tests on 54 other crystals with direct gaps over 1.2 eV, it missed the refractive index measured below the gap by 3% on average."}, "notes": ["In a magnet one shift for all transitions is crude, and those within an ion's own shell, which colour many such crystals, are missing.", "The onsets share the error of HSE06's gap. In our tests on 44 magnetic insulators of 3d metals, HSE06 missed the measured gap, mostly an edge of absorption, by 0.7 eV on average, and was usually too wide.", "Coordinates of k are in the reciprocal axes of the conventional cell.", "The remaining notes are on the crystal's structure and ground state.", "r²SCAN+U can choose the wrong magnetic order, or give one to a crystal that really has none."], "caution": "Some of these results are doubtful; see the notes after them.", "structure": {"cell": {"a": 5.029, "c": 14.069}, "sites": [["Na", "3a", 0, 0, 0], ["Ni", "3a", 0, 0, 0.2038], ["Ni", "3a", 0, 0, 0.7228], ["Ru", "3a", 0, 0, 0.522], ["O", "9b", -0.0014, 0.3112, 0.1246], ["O", "9b", 0.072, 0.7305, 0.2755]], "relaxed_in": "r²SCAN+U (U = 2.4 eV on Ni)", "starting_structure": "a calculated one from the Alexandria database"}, "values": {"refractive_index_at_long_wavelengths": 2.93, "electronic_permittivity": 8.58, "refractive_index_at_589_nm": 4.07, "refractive_index_at_589_nm_by_polarisation": {"across c": 4.25, "along c": 3.68}, "birefringence_at_long_wavelengths": 0.238, "birefringence_at_589_nm": 0.565, "abbe_number": null, "onset_of_direct_absorption_at_1_per_μm_eV": 2.15, "onset_above_band_gap_eV": 0.21, "onset_of_direct_absorption_at_10_per_μm_eV": 2.19, "direct_absorption_at_589_nm_per_μm": 0, "efficiency_of_an_ideal_solar_cell_0.5_μm_thick_by_direct_absorption_percent": 17.3}, "ground_state": {"method": "r²SCAN+U", "program": "dft", "energy_above_hull_meV_per_atom": 102, "magnetic_order": "ferrimagnetic"}, "notes_on_the_results": {"notes": ["Every transition is moved up by 0.89 eV, which makes the least direct gap 2.15 eV, as in HSE06. The band gap in HSE06 is 1.95 eV, and without a phonon or the flip of a spin nothing is absorbed between the two.", "The transition across r²SCAN+U's least direct gap, at a point near k = (0.27, 0.26, 0.44), is weak: its Kane energy 2|p|²/m is 0.25 eV, as a mean over polarisations (0.35 across c and 0.04 along c). No transition at that point up to 3.0 eV higher has a mean Kane energy of 1 eV. But absorption is strong just above that gap, so the transition across the least direct gap doesn't describe the edge.", "Up to 9 eV, the mean ε₂, smoothed by 0.1 eV, has peaks of 12 at 2.6 eV, 12 at 3.7 eV, 6.7 at 4.5 eV and 7.0 at 7.1 eV.", "The mean index rises by 0.1247 from 656 to 486 nm, for an Abbe number of 24.8, which doesn't count, since the crystal absorbs at or near those wavelengths.", "Sunlight (AM1.5G) offers 15.8 mA/cm² above the band gap of 1.95 eV, of which a film 500 nm thick on a mirror, with no reflection at its front, absorbs 11.5 by direct transitions. With only the radiative loss of a perfect absorber with that gap, a film's efficiency would be 17.3%.", "HSE06 can hold up moments and open a false gap in a compound of a 4d or 5d metal that is really a metal, as many ruthenates and molybdates are.", "The remaining notes are on the crystal's structure and ground state.", "Against the structure on which the magnetic orders were first compared, the lowest one's relaxation strains the crystal by up to 1.1% and shifts atoms by up to 0.10 Å.", "The crystal has moments on Ru, which has no U, and in our tests on such compounds the gap in r²SCAN+U was typically a third of HSE06's.", "The ground state leaves out spin–orbit coupling, which is strong on Ru, and can change or remove the moments, and with them the order and any gap."]}, "run_times": {"this_property": ["HSE06 single point with band energies (10 atoms, 4×4×4 k-mesh, bands at 2 k-points, spin-polarised): 45 s on 16 vCPUs (Intel Xeon).", "r²SCAN+U single point with independent-particle optics (10 atoms, 432 k-points, 90 bands, k·p interpolation between the k-points, spin-polarised): 75 s on 16 vCPUs (Intel Xeon).", "r²SCAN+U single point with independent-particle optics (10 atoms, 432 k-points, 1 k-point for the optics, 28 empty bands, spin-polarised): 65 s on 16 vCPUs (Intel Xeon).", "Together these used 49 vCPU-minutes."]}}